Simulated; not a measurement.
{"material": "amorphous As₉S₈₅Se₆", "family": "infrared chalcogenide glasses", "design": {"base": "S", "second": "Se", "second_percent": 6, "third": "As", "third_percent": 9, "fourth": null, "fourth_percent": 0}, "nominal_atomic_percent": {"As": 9.0, "S": 85.0, "Se": 6.0}, "method": "A learned potential (a NEP) cooled 6 melts of about 100 atoms (starting temperature 1200 K) at 0.7 K/ps, under 0.3 GPa, and another, PET-MAD, annealed them. r²SCAN+rVV10 then relaxed each glass's atoms and volume at 0 K. The melts were cooled under a load, which was chosen to bring six trial glasses near their measured densities. So fast a quench leaves more disorder than a real glass has, and the composition may really crystallise or unmix. VASP then calculated the cells in r²SCAN+rVV10 at one k-point, without spin. A cell counts as relaxed if no force is over 0.15 eV/Å. A learned potential proposes how the ions follow a strain or a field, and directions in which it slides are pinned. That can leave one cell's modulus a fifth too high. The moduli are Voigt's averages, an upper bound. Neighbours are counted within 0.4 Å of the sum of their covalent radii but not across four-membered rings, and their means are over the atoms. The mean bond length averages each kind of bond's median. The formation energy is from the elements' crystals and molecules, whose runs had their own cutoff and k-meshes, with no correction. The electrons' responses are plain r²SCAN's. The spectrum is of independent electrons on a finer mesh, with the empty bands raised by HSE06's shift. Tauc's line is fitted where α is 100,000 to 400,000 per cm. The index is at 1550 nm, from that spectrum alone. The index leaves out the defects' absorption, below the Tauc gap or under 0.25 eV in r²SCAN. A nearly gapless cell's index can be a fifth from the others'.", "check_against_measurements": {"summary": "Against measurements on chalcogenide films and glasses, this method's mean error, and its root-mean-square error in a change, were: density 3% low and 4% (32 cases, and 1 with no value); Young's modulus 14% low and 20% (32 cases); index 7% high and 11% (18 cases); dielectric constant κ 4% high and 24% (8 cases, and 2 with no value); Tauc gap 22% low and 29% (27 cases). Over amorphous materials of all sorts, they were 1% high and 2% for 50 bond lengths, and 1% high and 13% for 53 coordination numbers. Between like materials the Tauc gap did no better than predicting no change. There were too few cases to judge dielectric constant κ. No formation energy or thermal conductivity was compared.", "properties": {"density": {"bar": "met", "least_change_taken_as_resolved": "10%"}, "Young's modulus": {"bar": "missed, with an error in a change of 20%, against a bar of 13% and 44% for predicting no change", "least_change_taken_as_resolved": "22%"}, "refractive index": {"bar": "missed, with an error in a change of 11%, against a bar of 3.5% and 22% for predicting no change", "least_change_taken_as_resolved": "13%"}, "mean bond length": {"bar": "missed, with an error in a change of 2.7% among films, against a bar of 2% and 22% for predicting no change", "least_change_taken_as_resolved": "4%"}, "mean coordination number": {"bar": "missed, with an error in a change of 13% (15% among films), against a bar of 10% and 69% for predicting no change", "least_change_taken_as_resolved": "17%"}}, "failed": {"Tauc gap, between like materials": "an error in a change of 29%, against a bar of 9% and 24% for predicting no change"}}, "remarks": ["Tauc's line is fitted to the cells' mean r²SCAN spectrum of independent electrons, raised by that much, where α is 100,000 to 400,000 cm⁻¹."], "density_g_per_cm3": {"mean": 2.349, "standard_error": 0.016, "cells": 6}, "youngs_modulus_gpa": {"mean": 10.286, "standard_error": 0.541, "cells": 5}, "refractive_index": {"mean": 2.162, "standard_error": 0.011, "cells": 4}, "static_dielectric_constant": {"mean": 5.218, "standard_error": 0.062, "cells": 2}, "tauc_gap_ev": {"mean": 2.211, "standard_error": 0.06, "cells": 4}, "mean_coordination": {"mean": 2.08, "standard_error": 0.005, "cells": 6}, "mean_bond_length_angstrom": {"mean": 2.131, "standard_error": 0.002, "cells": 6}, "formation_energy_ev_per_atom": {"mean": 0.064, "standard_error": 0.004, "cells": 6}, "reuss_lower_bound_on_youngs_modulus_gpa": 7.629, "neighbours": {"As": {"S": {"number": 2.852, "median_distance_angstrom": 2.287}, "Se": {"number": 0.13, "median_distance_angstrom": 2.438}}, "S": {"As": {"number": 0.301, "median_distance_angstrom": 2.287}, "S": {"number": 1.562, "median_distance_angstrom": 2.052}, "Se": {"number": 0.127, "median_distance_angstrom": 2.218}}, "Se": {"As": {"number": 0.194, "median_distance_angstrom": 2.438}, "S": {"number": 1.806, "median_distance_angstrom": 2.218}}}, "spectrum": {"note": "Near and below the gap it includes the defect states that so fast a quench leaves.", "photon_energy_ev": [1.2, 1.7, 2.2, 2.7, 3.2, 3.7, 4.2, 4.7, 5.2], "epsilon_2": [0.272, 0.188, 0.251, 0.439, 2.252, 3.716, 4.801, 5.586, 5.643]}, "notes_on_the_results": {"remarks": ["Cell 3 gave no response to a field. Its gap in r²SCAN is under 0.25 eV, which is too narrow for a finite field.", "Cell 4 gave no response to a field. Its gap in r²SCAN is under 0.25 eV, which is too narrow for a finite field.", "Cell 4 gave no elastic constants. The learned potential, which proposes the ions' moves, kept sliding into other minima.", "HSE06's highest filled and lowest empty levels at Γ, which may be a defect's, lie 2.61, 2.75, 0.08, 0.09 eV apart in the cells. It puts the six levels on each side of the gap 0.69 eV further apart, on average, than r²SCAN does.", "The cells' own indices are 2.129, 2.179, 2.163, 2.177, and those cells' mean density is 2.349 g/cm³."]}, "run_times": ["melt and quench on a learned NEP in LAMMPS, and an anneal on PET-MAD-S 1.6, 6 runs (97 to 104 atoms): 1,179 to 1,331 s each on 4 vCPUs (AMD EPYC).", "r²SCAN+rVV10 relaxation in VASP, 6 runs (97 to 104 atoms): 332 to 5,881 s each on 16 vCPUs (AMD EPYC, Intel Xeon).", "r²SCAN response to a field in VASP, 2 runs (97 to 104 atoms): 1,241 to 2,090 s each on 16 vCPUs (AMD EPYC).", "r²SCAN+rVV10 force constants in VASP, 2 runs (97 to 104 atoms): 377 to 627 s each on 16 vCPUs (AMD EPYC, Intel Xeon).", "r²SCAN+rVV10 elastic constants in VASP, 5 runs (97 to 104 atoms): 644 to 7,009 s each on 16 vCPUs (AMD EPYC).", "HSE06 levels in VASP, 4 runs (97 to 104 atoms): 136 to 2,085 s each on 16 vCPUs (AMD EPYC).", "r²SCAN optical spectrum in VASP, 4 runs (97 to 104 atoms): 467 to 1,344 s each on 16 vCPUs (AMD EPYC, Intel Xeon).", "r²SCAN response to a field in VASP, with no result, 2 runs: 79 to 242 s each on 16 vCPUs (AMD EPYC, Intel Xeon).", "r²SCAN+rVV10 elastic constants in VASP, with no result: 263 s on 16 vCPUs (AMD EPYC)."]}